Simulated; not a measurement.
{"formula": "HoCuS2", "space_group": "Pnma", "property": "lattice thermal conductivity", "of": {"temperature_K": 300}, "method": {"name": "the phonons' Boltzmann equation with three-phonon, four-phonon and isotope scattering, and wave-like tunnelling between branches, on forces from r²SCAN", "program": "Our DFT code, phono3py 4.13 and FourPhonon 1.3, with our own scripts for the force constants", "known_error": "In our test of r²SCAN near 300 K on 7 crystals with such strongly damped phonons, it was typically a factor of 1.4 from the measured value, and mostly too low."}, "notes": ["The conductivity is a mean over directions, for the perfect lattice as it is at 0 K, whether or not that survives to this temperature.", "The force constants were fitted to the forces in 86 randomly displaced supercells, with Born charges found by perturbation theory in our DFT code with r²SCAN.", "The strongest bonds set the cubic forces' share, which says little of a loosely held atom.", "The carriers' medians are weighted by the heat that each mode carries, and that of the free path needn't be the product of the other two. These medians follow whichever modes still carry the heat, so more scattering can raise them.", "Branches are counted from the lowest at each wavevector.", "The phonons' mesh has 585 wavevectors, and a listed mode's share of the heat is that of all its equivalent wavevectors together. The modes nearest Γ also stand for the longer waves that the mesh misses, so their shares, and those of the lowest frequencies, depend on the mesh. The four-phonon rates are sampled at random, so the lifetime and share of a mode that is scattered mostly that way can be far off.", "Tunnelling between branches is in the conductivity, and is left out of the shares of the heat and of the medians.", "The 4f levels of Ho, which scatter phonons and hold heat in a real crystal, are left out.", "An element's sites are numbered in the order in which the structure lists them.", "Wavevectors q are in the reciprocal axes of the conventional cell.", "Our tests of these vibrations against measurement had no crystal with a partly filled 4f shell in the core.", "The remaining notes are on the crystal's structure and ground state.", "Ho is calculated as trivalent, with its 4f electrons held in the core, so their moment and levels are left out. Its PAW file is pslibrary's, regenerated with an added f projector that was set by agreement with VASP.", "r²SCAN puts Cu's and Ag's filled d levels too high, so such a compound's gap is typically 0.6 to 1.1 eV too narrow, and can close."], "caution": "Some of these results are doubtful; see the notes after them.", "values": {"conductivity_W_per_m_K": 2.1, "conductivity_by_axis_W_per_m_K": {"a": 2.0, "b": 2.6, "c": 1.8}, "isotopically_pure_conductivity_W_per_m_K": 2.1, "conductivity_in_100_nm_grains_W_per_m_K": 1.5, "conductivity_by_axis_within_one_100_nm_grain_W_per_m_K": {"a": 1.2, "b": 2.0, "c": 1.2}, "frequency_below_which_heat_is_carried_in_100_nm_grains_cm-1": {"50%": 45, "90%": 123}, "percent_of_heat_by_the_lowest_three_branches_in_100_nm_grains": 57, "lattice_thermal_diffusivity_mm2_per_s": 1.1, "isochoric_heat_capacity_MJ_per_m3_K": 1.89, "heat_carriers": {"median_free_path_nm": 37, "median_speed_km_per_s": 2.2, "median_lifetime_ps": 15, "percent_of_heat_capacity_that_carries_half_the_heat": 0.54}, "frequency_below_which_heat_is_carried_cm-1": {"50%": 37, "90%": 84}, "percent_of_heat_by_frequency_cm-1": {"0 to 20": 13, "20 to 40": 43, "40 to 60": 24, "60 to 80": 9, "80 to 100": 1, "100 to 120": 2, "120 to 140": 2, "over 140": 5}, "percent_of_heat_by_branch": {"1": 19, "2": 26, "3": 20, "4": 11, "5": 8, "6": 2, "7 to 48": 14}, "modes_that_carry_the_most_heat": [{"branch": 3, "at": "q = (1/5, 0, 0)", "equivalent_wavevectors": 2, "frequency_cm-1": 22, "speed_km_per_s": 4.3, "lifetime_ps": 63, "percent_of_heat": 3.9}, {"branch": 1, "at": "q = (1/5, 0, 0)", "equivalent_wavevectors": 2, "frequency_cm-1": 10, "speed_km_per_s": 2.0, "lifetime_ps": 270, "percent_of_heat": 3.5}, {"branch": 3, "at": "q = (0, 0, 1/9)", "equivalent_wavevectors": 2, "frequency_cm-1": 29, "speed_km_per_s": 4.7, "lifetime_ps": 36, "percent_of_heat": 3.3}, {"branch": 4, "at": "q = (1/5, 0, 1/9)", "equivalent_wavevectors": 4, "frequency_cm-1": 37, "speed_km_per_s": 4.5, "lifetime_ps": 23, "percent_of_heat": 3.2}, {"branch": 2, "at": "q = (0, 1/13, 0)", "equivalent_wavevectors": 2, "frequency_cm-1": 14, "speed_km_per_s": 2.2, "lifetime_ps": 130, "percent_of_heat": 3.0}, {"branch": 2, "at": "q = (1/5, 1/13, 0)", "equivalent_wavevectors": 4, "frequency_cm-1": 20, "speed_km_per_s": 2.4, "lifetime_ps": 56, "percent_of_heat": 2.5}, {"branch": 3, "at": "q = (1/5, 1/13, 0)", "equivalent_wavevectors": 4, "frequency_cm-1": 36, "speed_km_per_s": 4.1, "lifetime_ps": 19, "percent_of_heat": 2.3}, {"branch": 3, "at": "q = (0, 1/13, 0)", "equivalent_wavevectors": 2, "frequency_cm-1": 31, "speed_km_per_s": 4.6, "lifetime_ps": 23, "percent_of_heat": 2.3}], "heat_capacity_weighted_anharmonic_linewidth_percent_of_frequency": 4.7, "that_linewidth_without_four_phonon_scattering_percent": 3.0, "cubic_forces_at_classical_thermal_displacements_percent_of_harmonic": 22, "four_phonon_percent_of_heat_carrying_phonons_scattering": 18, "tunnelling_percent_of_conductivity": 9}, "structure": {"cell": {"a": 13.345, "b": 3.925, "c": 6.225}, "sites": [["Ho", "4c", 0.1342, 0.25, 0.0009], ["Cu", "4c", 0.4562, 0.25, 0.1225], ["S", "4c", 0.2965, 0.25, 0.258], ["S", "4c", 0.4606, 0.25, 0.7452]], "relaxed_in": "r²SCAN", "starting_structure": "a measured one from the Crystallography Open Database"}, "ground_state": {"method": "r²SCAN", "program": "our DFT code", "energy_above_hull_meV_per_atom": 0, "magnetic_order_without_4f_moments": "none"}, "notes_on_the_results": {"notes": ["The conductivity would be 30% higher without four-phonon scattering, and 1% lower in the relaxation-time approximation.", "Our own correction for the longest sound waves, which phono3py's mesh samples poorly, gives 13% of the conductivity.", "The grains' walls are taken to scatter every phonon. The conductivity in grains includes 0.19 W/(m K) of tunnelling, which was calculated again with the walls' scattering added to the modes' widths. The values by axis within one grain include tunnelling.", "Tunnelling isn't calculated again for the mean values without four-phonon scattering and with one isotope of each element, but is held at 0.19 W/(m K).", "By the fitted force constants, the lowest optical mode at Γ is 35 cm⁻¹, moving the atoms mostly along b, with 53% of its kinetic energy on Ho, 29% on Cu and 17% on S; and the lowest mode of the waves that double the cell, at q = (1/2, 0, 0), is 24 cm⁻¹, moving the atoms mostly along b, with 56% of its kinetic energy on Ho, 24% on Cu and 20% on S (10% on S2). Under 40 cm⁻¹ the fit can be off by tens of cm⁻¹, and can hide a weak instability. A mode can be low because its atoms are heavy, so these shares needn't show which atom is held most loosely.", "At 300 K its phonons are strongly damped. Heat then also shifts their frequencies, which is left out, and can change the value by a third or more.", "A separate calculation of its harmonic spectrum, by frozen waves, found no imaginary mode at its own wavevectors."]}, "run_times": {"this_property": ["Drawing of randomly displaced supercells: 1 s on 4 vCPUs (AMD EPYC).", "Our DFT code, r²SCAN single point, 90 runs: from 12 s (64 atoms, 5 k-points) to 70 s (80 atoms, 16 k-points) on 16 vCPUs (AMD EPYC), summing to 40 min.", "Our DFT code, r²SCAN DFPT permittivity and Born charges with their ground state (16 atoms, 48 k-points, 384-point k-mesh for the field's response in a reduced basis): 3.8 min on 16 vCPUs (AMD EPYC).", "phono3py and FourPhonon, phonon Boltzmann transport with three-phonon scattering and randomly sampled four-phonon processes, after a fit of force constants to given forces (16 atoms, 585 three-phonon q-points): 5.5 min on 16 vCPUs (AMD EPYC).", "Together these used 13 vCPU-hours."]}}